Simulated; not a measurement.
{"formula": "Ca2MgFe(CO3)4", "space_group": "P-1", "property": "magnetic ordering temperature, exchange couplings and magnons", "method": {"name": "r²SCAN+U (U = 2.5 eV on Fe) fit to collinear orders' energies, with a classical Monte Carlo", "program": "The DFT code and UppASD 6.0.2", "known_error": "On oxides and fluorides with a U it was mostly too low, and came within a quarter of the measured ordering temperature for 7 of 9 in our first test but only 1 of 11 in a second, where it gave 0.1 to 2 times the measured one, and it was far too high for a ferromagnetic iodide."}, "notes": ["These values belong to the calculated collinear order, which may well not be the real one, and another order would have others.", "The couplings are from the energies of collinear orders, with the relaxed crystal held. 14 runs were made, in cells of up to 40 atoms. The k-meshes have 24 to 27 points.", "The remaining notes are on the crystal's structure and ground state.", "In our tests on oxides, the gap in r²SCAN with a U missed measured ones by 0.5 eV on average, and was about as often too wide as too narrow.", "r²SCAN+U can choose the wrong magnetic order, or give one to a crystal that really has none."], "caution": "Some of these results are doubtful; see the notes after them.", "structure": {"cell": {"a": 4.834, "b": 6.027, "c": 7.738, "alpha": 106.51, "beta": 90.07, "gamma": 90.61}, "sites": [["Ca", "1a", 0, 0, 0], ["Ca", "1h", 0.5, 0.5, 0.5], ["Mg", "1b", 0, 0, 0.5], ["Fe", "1e", 0.5, 0.5, 0], ["C", "2i", 0.0019, 0.4863, 0.755], ["C", "2i", 0.5004, 0.0125, 0.7413], ["O", "2i", 0.1137, 0.3449, 0.6172], ["O", "2i", 0.1543, 0.6169, 0.8805], ["O", "2i", 0.2355, 0.0032, 0.2737], ["O", "2i", 0.2624, 0.4963, 0.2351], ["O", "2i", 0.342, 0.8876, 0.6172], ["O", "2i", 0.3928, 0.1472, 0.8848]], "relaxed_in": "r²SCAN+U (U = 2.5 eV on Fe)", "starting_structure": "a calculated one from the Materials Project"}, "values": {"curie_temperature_K": null}, "ground_state": {"method": "r²SCAN+U", "program": "dft", "energy_above_hull_meV_per_atom": 1, "magnetic_order": "ferromagnetic", "kind_of_order_is_decided_in_this_method": false}, "notes_on_the_results": {"notes": ["The fit is too poor for any of the figures below to be given as a value. Such a misfit comes from couplings of more than two spins, from orbitals that are filled differently in different orders, or from longer couplings than could be fitted.", "They are fitted to E = −Σ J e·e over pairs of unit vectors, so a positive J favours parallel spins. There are 6 couplings, out to 9.1 Å, which take in those of longer bonds. Of the couplings, 4 are too small to tell from none, and taken as none. The fit has no separate term for one bond within that reach. The fit misses the energies by 0.01 meV per spin, where those energies span 0.05 meV per spin. The spins are Fe 4.0 μB, by the orders' net moments.", "No coupling reaches 0.01 meV, so its spins are as good as free, and there are no values.", "The remaining notes are on the crystal's structure and ground state.", "The magnetic order is undecided, since the lowest states are too close to rank with confidence.", "The gap depends on the order: in r²SCAN+U and on the same k-points, another state, with opposed spins and no net moment, has a gap that is 0.09 eV wider."]}, "run_times": {"this_property": ["r²SCAN+U single point, 14 runs (40 atoms, spin-polarised): from 15 s (3×3×3 k-mesh) to 23 s (24 k-points) on 16 vCPUs (AMD EPYC), summing to 4.3 min."]}}